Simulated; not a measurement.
{"formula": "Zr6C2O3N", "space_group": "C2/m", "property": "surface energy and work function", "of": {"face": "(1 3 1)", "termination": "Zr6C2O3N, with Zr6C2O3N at 2.32 Å beneath it as cut"}, "method": {"name": "r²SCAN on a slab", "program": "dft", "known_error": "In our r²SCAN tests, work functions were 0.2 eV too low on average and up to 0.7 (37 faces of 16 crystals), and five elements' mean surface energies within 21% of measurement; compounds' are untested."}, "notes": ["The surface stress is rough: in our test on one face of a metal, it went from 0.8 to 1.9 N/m with the mesh and the thickness.", "The cut breaks 9.3 Zr–O (2.37 to 2.40 Å), 6.2 Zr–C (2.25 Å) and 3.1 Zr–N (2.27 Å) bonds per nm², for the two new faces together.", "The slab is bare and stoichiometric. A learned potential (PET-OMat) chose its cut and starting positions, from which r²SCAN relaxed it. A reconstruction may have been missed, and no other thickness was tried."], "values": {"surface_energy_J_per_m2": 1.64, "work_function_eV": 2.12, "tensile_surface_stress_averaged_over_directions_N_per_m": 3.5, "outer_atoms_move_out_from_slab_middle_A": {"Zr": {"least": -0.25, "greatest": -0.04}, "O": 0.01, "C": 0.13, "N": 0.07}}, "structure": {"cell": {"a": 5.663, "b": 9.807, "c": 5.715, "beta": 109.3}, "sites": [["Zr", "4i", 0.241, 0, 0.2286], ["Zr", "8j", 0.2443, 0.3321, 0.2294], ["C", "4g", 0, 0.1666, 0], ["O", "2c", 0, 0, 0.5], ["O", "4h", 0, 0.332, 0.5], ["N", "2b", 0, 0.5, 0]], "relaxed_in": "r²SCAN", "starting_structure": "a calculated one from the Alexandria database", "slab": {"atoms": 60, "thickness_A": 11.6, "surface_cell": {"a": 7.35, "b": 9.28, "gamma": 71.2}}}, "ground_state": {"method": "r²SCAN", "program": "dft", "energy_above_hull_meV_per_atom": 66, "magnetic_order": "none"}, "run_times": {"this_property": ["The learned potential PET-OMat, first guess at the structure, which DFT may not use (12 atoms): 10 s on 4 vCPUs (AMD EPYC).", "The learned potential PET-OMat, screening and relaxations of candidate slabs, 3 runs (at most 112 atoms): from 25 s (1 face) to 3.4 min (17 faces) on 16 vCPUs (Intel Xeon), summing to 4.3 min.", "r²SCAN relaxation in a fixed cell, 4 runs (cell with vacuum): from 49 s (24 atoms, 49 k-points, 5 steps) to 1.8 min (48 atoms, 28 k-points, 6 steps) on 16 vCPUs, summing to 6.1 min.", "r²SCAN single point, 8 runs: from 30 s (12 atoms, 1,300 k-points) to 2.5 min (60 atoms, 48 k-points, cell with vacuum) on 16 vCPUs (Intel Xeon), summing to 11 min.", "Together these used 5.8 vCPU-hours.", "These runs were for 4 cuts of its faces together."]}}